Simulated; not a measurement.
{"material": "amorphous Ti₆₇Ta₂₈Pb₅ oxide", "nominal_atomic_percent": {"O": 67.64, "Pb": 1.62, "Ta": 9.06, "Ti": 21.68}, "how_its_cells_were_made": "The learned potential PET-MAD-S 1.6 cooled 6 melts of about 100 atoms (starting temperature 3400 to 4400 K) at 76 to 97 K/ps, with its pressure corrected to DFT's, to 45% of their starting temperature, and then to 300 K in a few ps. VASP, in r²SCAN+rVV10 without spin, then relaxed each glass's atoms and volume at 0 K. Springs kept the hot anions from pairing. So fast a quench leaves more disorder than a real glass has, and the composition may really crystallise or unmix.", "cell": "Number 6 of 6. One cell's values scatter about the glass's.", "atoms_in_the_cell": {"O": 66, "Pb": 2, "Ta": 8, "Ti": 22}, "structure": {"method": "A learned potential's quench, last relaxed in r²SCAN+rVV10 by our DFT code.", "cubic_cell_side_angstrom": 10.59, "positions_angstrom": {"O": [[0.55, 4.24, 8.22], [4.16, 7.84, 6.54], [5.52, 0.6, 8.06], [5.62, 6.37, 9.79], [0.43, 1.45, 7.12], [3.51, 9.28, 1.42], [0.17, 1.58, 9.94], [6.27, 3.11, 1.06], [7.14, 5.75, 1.42], [7.71, 1.05, 0.03], [1.24, 4.51, 0.46], [2.67, 7.03, 1.22], [9.99, 0.97, 1.79], [6.32, 9.47, 5.72], [8.66, 2.5, 8.62], [9.97, 6.31, 5.0], [1.81, 9.89, 5.85], [6.17, 0.88, 4.29], [5.41, 3.75, 3.69], [0.38, 3.05, 2.88], [9.49, 3.42, 5.51], [1.94, 10.48, 10.57], [9.04, 9.58, 3.03], [6.04, 2.76, 6.27], [9.22, 3.47, 0.63], [3.88, 4.6, 0.27], [8.46, 9.14, 0.44], [3.47, 2.61, 7.13], [3.13, 5.63, 8.47], [3.7, 8.25, 9.51], [5.18, 3.29, 8.82], [1.33, 8.93, 8.87], [3.04, 6.94, 3.9], [1.91, 0.38, 2.93], [3.74, 4.7, 5.74], [4.34, 9.11, 3.93], [2.67, 0.5, 8.16], [9.88, 10.05, 8.18], [7.98, 2.33, 3.12], [4.48, 0.91, 0.0], [1.61, 7.14, 6.33], [2.57, 2.75, 9.47], [7.67, 5.24, 4.1], [2.79, 4.28, 3.03], [5.49, 6.46, 4.66], [0.56, 7.06, 10.26], [8.0, 0.86, 6.45], [7.16, 4.54, 9.66], [1.99, 2.3, 4.9], [7.41, 7.93, 4.2], [10.17, 0.78, 4.56], [8.5, 6.89, 9.64], [2.05, 2.14, 1.25], [6.23, 7.93, 8.04], [4.2, 0.56, 5.76], [4.81, 5.95, 2.25], [5.69, 5.63, 7.3], [9.35, 6.96, 2.32], [6.54, 0.1, 2.12], [5.92, 8.17, 2.28], [7.85, 6.77, 6.57], [8.61, 4.78, 7.48], [9.46, 8.94, 5.77], [0.4, 8.94, 1.23], [4.1, 1.7, 2.61], [0.73, 8.55, 3.86]], "Pb": [[10.47, 7.45, 7.81], [6.02, 9.57, 9.85]], "Ta": [[9.57, 7.58, 0.56], [2.53, 1.08, 6.24], [9.66, 0.13, 6.4], [2.64, 8.19, 5.37], [6.2, 7.61, 6.08], [4.13, 1.74, 8.91], [9.52, 7.94, 4.09], [6.0, 2.26, 2.82]], "Ti": [[5.8, 4.97, 0.42], [3.16, 0.52, 1.27], [4.9, 3.91, 7.04], [2.01, 4.4, 9.3], [4.13, 5.18, 4.14], [7.87, 2.87, 10.27], [8.67, 5.22, 5.56], [2.27, 2.45, 3.13], [7.27, 6.05, 8.52], [9.6, 2.39, 3.9], [9.76, 3.29, 7.51], [4.36, 6.98, 8.45], [6.68, 6.44, 3.0], [0.36, 10.09, 2.71], [0.91, 0.24, 8.91], [8.29, 0.08, 1.45], [6.06, 0.9, 6.22], [0.23, 2.55, 0.85], [2.68, 5.21, 1.39], [6.11, 9.58, 3.71], [4.06, 7.83, 2.44], [2.03, 8.52, 10.53]]}}, "density": {"method": "The volume that VASP's r²SCAN+rVV10 gave after the learned potential's quench.", "known_error": "It was 4% from the measured density (root mean square) in 45 oxide glasses and dense films.", "g_per_cm3": 5.55}, "thermal_conductivity": {"method": "Calculated by the harmonic theory of Allen and Feldman, in r²SCAN+rVV10 without spin, by our plane-wave PAW DFT code. That relaxed the cell's atoms again at its volume, to 0.003 eV/Å, and found its force constants by perturbation theory, at 500 eV and Γ. They were interpolated to 4×4×4 wavevectors, with the long-ranged forces of the Born charges. A mode's diffusivity sums its couplings to the others by the heat flux, and we gave that sum's delta function a Gaussian's standard deviation of 1.2 meV, which is four spacings of the lower half of the modes. The modes have Bose–Einstein statistics, and the structure is frozen at every temperature. Anharmonicity, the long free paths of sound waves, any electrons' heat and a film's interfaces are left out.", "known_error": "It usually reads low, and it failed its check on films. For about 55 bulk oxide glasses at room temperature, it gave a median 0.8 of the measured value, and 0.65 to 1.1 for eight in ten. About a quarter of those were measured as diffusivities, which we multiplied by our own heat capacities. For 19 oxide and nitride films the median was 0.8 too, but that range was 0.5 to 1.6, and it predicted the changes between one laboratory's films no better than assuming none. In–Zn and In–Ga–Zn oxides read 0.45 to 0.75, and no oxide of Hf or Zr could be checked. Other temperatures are nearly unchecked, and the cold values can be much lower still, as Si₃N₄'s was at 100 K.", "at_300_k_w_per_m_k": 0.919, "along_x_y_and_z_at_300_k_w_per_m_k": [0.89, 0.885, 0.981], "by_temperature_w_per_m_k": {"100 K": 0.412, "150 K": 0.599, "200 K": 0.741, "250 K": 0.844, "300 K": 0.919, "400 K": 1.01, "500 K": 1.07, "600 K": 1.1}}, "dielectric_response": {"method": "Perturbation theory in r²SCAN+rVV10 by our DFT code, on a shifted 2×2×2 mesh, with the ions' part from the harmonic modes at Γ. One soft mode can dominate that part in a cell.", "known_error": "These weren't themselves checked against measurements. In 356 oxide cells both constants were a median 2% above those of a method in VASP, whose static constant erred by about 25% against measured oxides. That one was 1.6 to 1.8 times too high for five of nine films with much La or Zr, and only 0.4 to 0.6 of the four highest measured constants, those of Nb₂O₅, SrTa₂O₆, LaLuO₃ and a bismuth borate.", "electronic_dielectric_constant": 5.26, "static_dielectric_constant": 31.3, "mean_born_charges_e": {"O": -2.62, "Pb": 3.54, "Ta": 6.37, "Ti": 5.22}}, "run_times": ["r²SCAN+rVV10 relaxation, perturbation theory with a field and Allen–Feldman sums in our DFT code (98 atoms): 494 s on 16 vCPUs (AMD EPYC)."]}